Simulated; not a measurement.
{"formula": "SiN2", "space_group": "Pa-3", "property": "band gap's change with temperature", "method": {"name": "the non-adiabatic theory of Allen, Heine and Cardona, with r²SCAN's electrons and harmonic phonons from displaced atoms in a supercell, and a learned potential's thermal expansion", "program": "VASP 6.6.1, with our DFT code for the Born charges, the electronic permittivity and the expansion's effect on the gap; UPET 0.3.1 for the learned potentials; phonopy 4.13.0 to test the phonons; and our own scripts for the force constants, the longest polar waves, Fröhlich's estimate and the expansion", "known_error": "In our tests on tetrahedral group IV, III–V and II–VI semiconductors, 12 slopes near 300 K were typically 12% off measurement, mostly too gentle, and 15 zero-point shifts 40% off (most against the values in Miglio et al., arXiv:2011.12765), mostly too large in size, but other crystals may err far more: in LiH the method missed nearly all of the gap's measured fall from 0 to 300 K."}, "notes": ["Each shift, and each change of the cell, is from the static crystal, whose atoms are at rest. A band edge's shift is positive upward in energy. The edges' wave vectors are the ground state's, and a real or warm crystal may order its valleys otherwise. Excitons, spin–orbit coupling and the phonons' anharmonicity are left out.", "The thermal expansion is by the quasi-harmonic approximation to first order, in the learned potential PET-OMAD, on a structure that the potential relaxed and DFT didn't. Its strains are put on the cell that is given, and DFT gives their effect on the gap.", "Such potentials' expansions are typically 10 to 20% off measurement, and sometimes far more.", "The phonons were calculated in one supercell, of 96 atoms and with one wave vector for its electrons, and interpolated to a mesh of 16×16×16, with a correction for longer polar waves.", "A broadening of the levels by 20 meV leaves the polar phonons' part of the slope unsure by about 20%, and usually too steep.", "Fröhlich's binding, αħω, is what the field of the polar phonons alone would give a carrier at its band edge, and is only for comparison. Its mass is the square of the mean of √m over directions and over the edge's bands, a polar phonon's energy from the edge.", "A band edge's k is in the reciprocal vectors of the cell that is given.", "The gap at 300 K is the ground state's gap plus the shift, so it has that gap's error.", "The remaining notes are on the crystal's structure and ground state.", "The gap in r²SCAN is typically 20 to 30% too narrow, by our tests."], "caution": "Some of these results are doubtful; see the notes after them.", "structure": {"cell": {"a": 4.44}, "sites": [["Si", "4a", 0, 0, 0], ["N", "8c", 0.4043, 0.4043, 0.4043]], "relaxed_in": "r²SCAN", "starting_structure": "a calculated one from the Open Quantum Materials Database"}, "values": {"slope_at_300_K_meV_per_K": -0.42, "zero_point_shift_meV": -739, "shift_at_300_K_meV": -779, "change_from_0_to_300_K_meV": -40, "band_gap_at_300_K_in_r²SCAN_eV": 4.97, "by_vibrations_at_a_fixed_lattice": {"slope_at_300_K_meV_per_K": -0.34, "zero_point_shift_meV": -671, "shift_at_300_K_meV": -702}, "by_thermal_expansion": {"slope_at_300_K_meV_per_K": -0.08, "zero_point_shift_meV": -68, "shift_at_300_K_meV": -77}, "valence_edge_at_a_fixed_lattice": {"at": "a point near k = (0.31, 0, 0)", "slope_at_300_K_meV_per_K": 0.08, "zero_point_shift_meV": 186, "shift_at_300_K_meV": 194}, "conduction_edge_at_a_fixed_lattice": {"at": "a point near k = (0.26, 0.26, 0.26)", "slope_at_300_K_meV_per_K": -0.26, "zero_point_shift_meV": -484, "shift_at_300_K_meV": -508}, "frohlich_coupling": {"hole": 1.0, "electron": 0.92}, "frohlich_binding_meV": {"hole": 117, "electron": 103}, "frohlich_mass_m_e": {"hole": 0.92, "electron": 0.72}, "mean_electronic_permittivity": 5.2, "mean_static_permittivity": 10.6, "mean_polar_phonon_meV": 112, "mean_phonon_meV": 83, "rms_displacement_along_one_axis_pm": {"N": {"0 K": 4.2, "300 K": 4.6}, "Si": {"0 K": 3.6, "300 K": 4.2}}, "volume_change_in_a_learned_potential_percent": {"0 K": 1.0, "300 K": 1.13}}, "ground_state": {"method": "r²SCAN", "program": "our DFT code", "energy_above_hull_meV_per_atom": 375, "band_gap_eV": 5.75, "magnetic_order": "none"}, "notes_on_the_results": {"notes": ["A second learned potential, PET-MAD, gives its own expansion, likewise of a structure that it relaxed, which moves the gap by −77 meV at 0 K and −87 meV at 300 K, with a slope of −0.090 meV/K.", "Halving that mesh moves the shifts at 0 and 300 K by 11 and 11 meV, and the slope by 0.01 meV/K.", "The valence edge's shift was taken 0.08 Å⁻¹ from it, at the nearest point that the sums' meshes hold, which makes it less sure.", "In VASP's runs for the vibrations, the gap between the wave vectors of the ground state's edges is 5.76 eV before any shift."]}, "run_times": {"this_property": ["Our DFT code, r²SCAN single point (12 atoms, 5×5×5 k-mesh): 6 s on 4 vCPUs (AMD EPYC).", "Our DFT code, r²SCAN DFPT permittivity and Born charges with their ground state (12 atoms, 5×5×5 k-mesh, further k-points of its own for the field's response): 10 s on 4 vCPUs (AMD EPYC).", "The learned potential PET-OMAD, relaxation, and quasi-harmonic phonons in supercells (12-atom unit cell): 66 s on 4 vCPUs (Intel Xeon).", "Our DFT code, r²SCAN single point, 7 runs (12 atoms, 432 k-points): 6 to 7 s each on 4 vCPUs (AMD EPYC), summing to 47 s.", "Our DFT code, r²SCAN single point with band energies, 10 runs (12 atoms, 5×5×5 k-mesh): from 4 s (bands at 1 k-point) to 6 s (bands at 37 k-points) on 4 vCPUs (AMD EPYC), summing to 54 s.", "The learned potential PET-MAD, relaxation, and quasi-harmonic phonons in supercells (12-atom unit cell): 91 s on 4 vCPUs (Intel Xeon)."]}}